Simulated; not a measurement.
{"formula": "LaCu2ScO2Se2", "space_group": "P4mm", "property": "Pockels effect", "method": {"name": "r²SCAN perturbation theory for χ⁽²⁾, the Raman tensors, the Born charges and the vibrations at Γ, in a clamped cell at 0 K and at low optical frequency", "program": "The DFT code, with our own scripts for combining those by Veithen, Gonze and Ghosez's formula", "known_error": "In our tests on three crystals whose gaps in r²SCAN are under 1.5 eV, CdSe's r was 0.9 times the measured one, GaAs's 1.4 times, and CuCl's had the wrong sign."}, "notes": ["r is in Voigt's notation, with x, y and z along a, b and c. Symmetry gives the entries that aren't listed, and all change sign in the inverted crystal.", "Each largest value is over all polarisations of the light and directions of the field. The field's sense, which isn't given, is the one that makes r positive, and its parts' signs follow that.", "A field E changes the refractive index n by −n³rE/2.", "Copper's filled 3d levels lie too high in r²SCAN, which often makes the gap far too narrow, so the electrons' response may be several times too large.", "The remaining notes are on the crystal's structure and ground state.", "r²SCAN binds monovalent Cu in oxides too weakly against divalent Cu and the metal, by about 0.1 eV for each Cu atom in our test against measurement. So it makes Cu₂O unstable against CuO and Cu, though the real one is stable.", "r²SCAN puts Cu's and Ag's filled d levels too high, so such a compound's gap is typically 0.6 to 1.1 eV too narrow, and can close."], "caution": "The crystal's structure or ground state is in some doubt; see the notes after the results.", "structure": {"cell": {"a": 3.876, "c": 8.786}, "sites": [["La", "1a", 0, 0, 0], ["Cu", "2c", 0.5, 0, 0.3699], ["Sc", "1b", 0.5, 0.5, 0.7463], ["O", "2c", 0.5, 0, 0.8433], ["Se", "1a", 0, 0, 0.5428], ["Se", "1b", 0.5, 0.5, 0.1851]], "relaxed_in": "r²SCAN", "starting_structure": "a calculated one from the Open Quantum Materials Database"}, "values": {"largest_r_pm_per_V": 10.3, "largest_n3r_pm_per_V": 229, "largest_n3r_over_the_permittivity_along_the_field_pm_per_V": 5.7, "of_the_largest_r": {"light_polarised": "at θ = 45° from z, at any φ", "field": "at θ = 81° from z and at the light's φ", "electrons_part_pm_per_V": 1.9, "ions_part_pm_per_V": 8.38, "clamped_permittivity_along_the_field": 47.6, "vibrations_that_give_most": [{"frequency_cm-1": 39, "part_pm_per_V": 7.11, "kinetic_energy": "28% on Cu, 27% on Se, 20% on La and 20% on Sc"}, {"frequency_cm-1": 112, "part_pm_per_V": 1.01, "kinetic_energy": "48% on Se, 30% on Cu and 20% on Sc"}]}, "of_the_largest_n3r_over_the_permittivity": {"light_polarised": "at θ = 50° from z, at any φ", "field": "at θ = 36° from z and at the light's φ", "refractive_index": 2.827, "r_pm_per_V": 7.13, "electrons_part_pm_per_V": 1.86, "ions_part_pm_per_V": 5.27, "clamped_permittivity_along_the_field": 28.3, "vibrations_that_give_most": [{"frequency_cm-1": 39, "part_pm_per_V": 4.13, "kinetic_energy": "28% on Cu, 27% on Se, 20% on La and 20% on Sc"}, {"frequency_cm-1": 157, "part_pm_per_V": 0.71, "kinetic_energy": "59% on Se and 36% on Cu"}]}, "r_pm_per_V": {"r51": 10.2, "r13": 1.76, "r33": 1.37}, "electrons_parts_pm_per_V": {"r51": 1.78, "r13": 1.53, "r33": 0.33}, "ions_parts_pm_per_V": {"r51": 8.38, "r13": 0.23, "r33": 1.04}, "refractive_indices_for_light_polarised": {"across c": 2.923, "along c": 2.708}}, "ground_state": {"method": "r²SCAN", "program": "dft", "energy_above_hull_meV_per_atom": 101, "magnetic_order": "none"}, "notes_on_the_results": {"notes": ["The electrons' response keeps r²SCAN's own gap, which is about 1.1 eV on its k-mesh, though a mesh can miss the band edges. The cell is clamped, as above its acoustic resonances, so the part that a piezoelectric strain adds is left out.", "An assumed error of 0.06 eV/Å² in the force constants could change the largest r by about 1.37 pm/V.", "The product n³r is largest for about the same light and field as r.", "An assumed error of 0.06 eV/Å² in the force constants could change the r in the largest n³r over the permittivity by about 0.81 pm/V.", "The remaining notes are on the crystal's structure and ground state.", "In a separate calculation of its elastic constants at 0 K, a strain lowered the structure's energy, so it came out mechanically unstable. These values are for it undistorted."]}, "run_times": {"this_property": ["r²SCAN DFPT Raman tensors and χ⁽²⁾ with their ground state (8 atoms, 108 k-points, 500-point k-mesh for the density and further k-points of its own for the field's response): 3.4 min on 16 vCPUs (Intel Xeon).", "r²SCAN DFPT Γ-point phonons, permittivity and Born charges with their ground state (8 atoms, 192 k-points, further k-points of its own for the field's response): 74 s on 16 vCPUs (Intel Xeon).", "r²SCAN DFPT Γ-point phonons with their ground state (8 atoms, 648 k-points): 54 s on 16 vCPUs (AMD EPYC).", "Together these used 89 vCPU-minutes."]}}